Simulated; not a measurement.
{"formula": "CoSi", "space_group": "P2_13", "property": "the elastic constants, and the bulk, shear and Young's moduli", "method": {"name": "small strains, starting from the crystal as relaxed in PBE", "program": "our DFT code", "run_in": "PBE", "as_run": ["Our DFT code strained the relaxed crystal, in PBE."], "in_general": "The cell is strained slightly along each independent direction, its atoms are relaxed, and the elastic constants are read from the stresses, in the ground state's own method and magnetic order. The moduli are Hill's means for a dense polycrystal at 0 K. They say how a perfect crystal gives at first, and nothing of when it yields or breaks. Our DFT code, VASP or ABINIT gives the forces and stresses, and our own scripts fit the constants to them. Outside our DFT code they also relax the atoms, and they correct VASP's stress for its cutoff."}, "notes": ["Our DFT code strained the relaxed crystal, in PBE."], "structure": {"cell": {"a": 4.431}, "sites": [["Co", "4a", 0.105, 0.105, 0.105], ["Si", "4a", 0.4068, 0.4068, 0.4068]], "relaxed_in": "PBE", "starting_structure": "a measured one from the Crystallography Open Database"}, "values": {"bulk_modulus_in_GPa": 220, "shear_modulus_in_GPa": 116, "Young's_modulus_in_GPa": 296}, "notes_on_the_results": {"notes": ["Elastic constants in GPa (atoms relaxed under strains of about 2%): C₁₁ = 367, C₁₂ = 147, C₄₄ = 120.", "A polycrystal, by Hill's mean: bulk modulus 220 GPa, shear modulus 116 GPa, Young's modulus 296 GPa, Poisson's ratio 0.28."]}, "run_times": {"this_calculation": ["Our DFT code, PBE relaxation in a fixed cell for the elastic constants, 2 runs (8 atoms, 15×15×15 k-mesh): 70 s (4 steps) and 2.6 min (5 steps) on 16 vCPUs."]}}